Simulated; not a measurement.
{"formula": "Na3InCl6", "space_group": "P-31c", "property": "lattice thermal conductivity", "of": {"temperature_K": 300}, "method": {"name": "the phonons' Boltzmann equation with three-phonon, four-phonon and isotope scattering, and wave-like tunnelling between branches, on forces from r²SCAN+rVV10", "program": "The DFT code, phono3py 4.13 and FourPhonon 1.3, with our own scripts for the force constants", "known_error": "In our test of r²SCAN near 300 K on 7 crystals with such strongly damped phonons, it was typically a factor of 1.4 from the measured value, and mostly too low."}, "notes": ["The crystal is taken as perfectly ordered, and any mixing of its elements on one kind of site, as in a solid solution, would usually lower the conductivity, and greatly if their masses differ widely.", "The conductivity is a mean over directions, for the perfect lattice as it is at 0 K, whether or not that survives to this temperature.", "The force constants were fitted to the forces in 70 randomly displaced supercells, with Born charges found by perturbation theory with r²SCAN.", "The strongest bonds set the cubic forces' share, which says little of a loosely held atom.", "The carriers' medians are weighted by the heat that each mode carries, and that of the free path needn't be the product of the other two. These medians follow whichever modes still carry the heat, so more scattering can raise them.", "Branches are counted from the lowest at each wavevector.", "The phonons' mesh has 405 wavevectors, and a listed mode's share of the heat is that of all its equivalent wavevectors together. The modes nearest Γ also stand for the longer waves that the mesh misses, so their shares, and those of the lowest frequencies, depend on the mesh.", "Tunnelling between branches is in the conductivity, and is left out of the shares of the heat and of the medians.", "An element's sites are numbered in the order in which the structure lists them.", "Wavevectors q are in the reciprocal axes of the conventional cell.", "The remaining notes are on the crystal's structure and ground state.", "The gap of a halide in r²SCAN+rVV10 is typically 25 to 35% too narrow, by our tests."], "caution": "Some of these results are doubtful; see the notes after them.", "values": {"conductivity_W_per_m_K": 0.93, "conductivity_by_axis_W_per_m_K": {"a": 0.89, "b": 0.89, "c": 1.0}, "isotopically_pure_conductivity_W_per_m_K": 0.93, "conductivity_in_100_nm_grains_W_per_m_K": 0.79, "conductivity_by_axis_within_one_100_nm_grain_W_per_m_K": {"a": 0.76, "b": 0.76, "c": 0.85}, "frequency_below_which_heat_is_carried_in_100_nm_grains_cm-1": {"50%": 32, "90%": 123}, "percent_of_heat_by_the_lowest_three_branches_in_100_nm_grains": 62, "lattice_thermal_diffusivity_mm2_per_s": 0.59, "isochoric_heat_capacity_MJ_per_m3_K": 1.58, "heat_carriers": {"median_free_path_nm": 15, "median_speed_km_per_s": 1.6, "median_lifetime_ps": 8.1, "percent_of_heat_capacity_that_carries_half_the_heat": 0.69}, "frequency_below_which_heat_is_carried_cm-1": {"50%": 28, "90%": 112}, "percent_of_heat_by_frequency_cm-1": {"0 to 20": 28, "20 to 40": 42, "40 to 60": 11, "60 to 80": 4, "80 to 100": 4, "100 to 120": 3, "120 to 140": 3, "140 to 160": 2, "over 160": 4}, "percent_of_heat_by_branch": {"1": 21, "2": 24, "3": 25, "4": 4, "5": 5, "6": 1, "7 to 60": 20}, "modes_that_carry_the_most_heat": [{"branch": 3, "at": "q = (1/9, 0, 0)", "equivalent_wavevectors": 6, "frequency_cm-1": 22, "speed_km_per_s": 3.3, "lifetime_ps": 20, "percent_of_heat": 8.1}, {"branch": 2, "at": "q = (1/9, 0, 1/5)", "equivalent_wavevectors": 12, "frequency_cm-1": 15, "speed_km_per_s": 1.8, "lifetime_ps": 40, "percent_of_heat": 7.6}, {"branch": 3, "at": "q = (1/9, 0, 1/5)", "equivalent_wavevectors": 12, "frequency_cm-1": 29, "speed_km_per_s": 3.2, "lifetime_ps": 8.2, "percent_of_heat": 4.9}, {"branch": 3, "at": "q = (0, 0, 1/5)", "equivalent_wavevectors": 2, "frequency_cm-1": 20, "speed_km_per_s": 3.5, "lifetime_ps": 34, "percent_of_heat": 4.6}, {"branch": 1, "at": "q = (1/9, 0, 0)", "equivalent_wavevectors": 6, "frequency_cm-1": 10, "speed_km_per_s": 1.6, "lifetime_ps": 50, "percent_of_heat": 4.6}, {"branch": 1, "at": "q = (1/9, 0, 1/5)", "equivalent_wavevectors": 12, "frequency_cm-1": 15, "speed_km_per_s": 1.8, "lifetime_ps": 18, "percent_of_heat": 3.3}, {"branch": 2, "at": "q = (1/9, 0, 0)", "equivalent_wavevectors": 6, "frequency_cm-1": 12, "speed_km_per_s": 1.9, "lifetime_ps": 22, "percent_of_heat": 3.0}, {"branch": 3, "at": "q = (1/9, 1/9, 0)", "equivalent_wavevectors": 6, "frequency_cm-1": 36, "speed_km_per_s": 2.7, "lifetime_ps": 7.6, "percent_of_heat": 1.4}], "heat_capacity_weighted_anharmonic_linewidth_percent_of_frequency": 6.1, "cubic_forces_at_classical_thermal_displacements_percent_of_harmonic": 28, "four_phonon_percent_of_heat_carrying_phonons_scattering": 14, "tunnelling_percent_of_conductivity": 31}, "structure": {"cell": {"a": 6.825, "c": 12.326}, "sites": [["Na", "2a", 0, 0, 0.25], ["Na", "4f", "1/3", "2/3", 0.5377], ["In", "2c", "1/3", "2/3", 0.25], ["Cl", "12i", 0.0444, 0.3608, 0.1279]], "relaxed_in": "r²SCAN+rVV10", "starting_structure": "a calculated one from the Materials Project"}, "ground_state": {"method": "r²SCAN+rVV10", "program": "dft", "energy_above_hull_meV_per_atom": 0, "magnetic_order": "none"}, "notes_on_the_results": {"notes": ["The conductivity would be 11% higher without four-phonon scattering, and unchanged in the relaxation-time approximation.", "Our own correction for the longest sound waves, which phono3py's mesh samples poorly, gives 11% of the conductivity.", "The grains' walls are taken to scatter every phonon. The conductivity in grains includes 0.29 W/(m K) of tunnelling, which was calculated again with the walls' scattering added to the modes' widths. The values by axis within one grain include tunnelling.", "Tunnelling isn't calculated again for the mean values without four-phonon scattering and with one isotope of each element, but is held at 0.29 W/(m K).", "By the fitted force constants, the lowest optical mode at Γ is 43 cm⁻¹, moving the atoms mostly perpendicular to c, with 47% of its kinetic energy on Cl and 45% on In; and the lowest mode of the waves that double the cell, at A, is 26 cm⁻¹, moving the atoms mostly perpendicular to c, with 53% of its kinetic energy on Cl, 32% on In and 15% on Na (10% on Na2). Under 40 cm⁻¹ the fit can be off by tens of cm⁻¹, and can hide a weak instability. A mode can be low because its atoms are heavy, so these shares needn't show which atom is held most loosely.", "At 300 K its phonons are strongly damped. Heat then also shifts their frequencies, which is left out, and can change the value by a third or more.", "A separate calculation of its harmonic spectrum, by frozen waves, found no imaginary mode at its own wavevectors."]}, "run_times": {"this_property": ["Drawing of randomly displaced supercells: 2 s on 4 vCPUs (AMD EPYC).", "r²SCAN+rVV10 single point, 72 runs: from 6 s (60 atoms, 2 k-points) to 30 s (80 atoms, 2 k-points) on 16 vCPUs (AMD EPYC), summing to 13 min.", "r²SCAN+rVV10 single point, 2 runs (60 atoms, 1 k-point): 15 to 16 s each on 4 vCPUs (AMD EPYC).", "r²SCAN DFPT permittivity and Born charges with their ground state (20 atoms, 32 k-points, further k-points of its own for the field's response): 16 s on 16 vCPUs (AMD EPYC).", "phono3py and FourPhonon, phonon Boltzmann transport with three-phonon scattering and randomly sampled four-phonon processes, after a fit of force constants to given forces (20 atoms, 405 three-phonon q-points): 5.9 min on 16 vCPUs (AMD EPYC).", "Together these used 5.2 vCPU-hours."]}}